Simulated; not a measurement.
{"formula": "LiInRh4O8", "space_group": "F-43m", "property": "large polarons", "method": {"name": "r²SCAN, by Fröhlich's model and Feynman's solution of it, from the band masses, the Born charges and the vibrations at Γ", "program": "dft", "known_error": "In our tests on six simple semiconductors and halides, the electrons' coupling lay within 20% of the value that follows from measurements in five (listed by Devreese, arXiv:cond-mat/0004497) and was half of it in CuCl (whose measured phonon we took from memory), and holes, edges of d or f bands and compounds of Pb, Bi or Po weren't tested."}, "notes": ["Spin–orbit coupling is left out. Where an edge is made of the levels of In, other than s levels, it can change that carrier's mass severalfold, and the other values change with the mass.", "Masses are in electron masses, at the polar phonons' energy from each band edge, and α is the Fröhlich coupling. The model leaves out short-range forces, which can trap a carrier whatever its α.", "The remaining notes are on the crystal's structure and ground state.", "The gap of an oxide of Zn, Cd, In or tetravalent Sn in r²SCAN is often half the real one."], "caution": "Some of these results are doubtful; see the notes after them.", "values": {"electron_frohlich_coupling": 0.51, "electron_polaron_binding_meV": 31, "electron_polaron_mass_m_e": 0.59, "hole_frohlich_coupling": 1.14, "hole_polaron_binding_meV": 71, "hole_polaron_mass_m_e": 4.0, "mean_longitudinal_polar_phonon_meV": 61}, "structure": {"cell": {"a": 8.648}, "sites": [["Li", "4a", 0, 0, 0], ["In", "4c", 0.25, 0.25, 0.25], ["Rh", "16e", 0.6272, 0.6272, 0.6272], ["O", "16e", 0.3885, 0.3885, 0.3885], ["O", "16e", 0.8615, 0.8615, 0.8615]], "relaxed_in": "r²SCAN", "starting_structure": "a calculated one from the Materials Cloud three-dimensional crystals database, as copied in the data set Massive Atomic Diversity"}, "ground_state": {"method": "r²SCAN", "program": "dft", "energy_above_hull_meV_per_atom": 5, "magnetic_order": "none"}, "notes_on_the_results": {"notes": ["ε∞ is 7.26 and ε₀ is 10.9, and 1/ε∞ − 1/ε₀, as a mean over directions, is 0.0461. The longitudinal polar modes that screen most lie between 20 and 78 meV. One mean stands for them only roughly.", "Electrons, at X: the conductivity mass is 0.54, and α uses ⟨√m⟩² = 0.52. Summed over the polar modes, α is 0.51, and with a mean phonon of 61 meV the length √(ħ/2mω) is 10.9 Å. The polaron is bound by 31.5 meV, and its mass is 0.59.", "Holes, at X: the conductivity mass is 3.3, and α uses ⟨√m⟩² = 2.6, over 2 bands. Summed over the polar modes, α is 1.14, and with a mean phonon of 61 meV the length √(ħ/2mω) is 4.9 Å. The polaron is bound by 70.7 meV, and its mass is 4.0. So heavy a carrier, with so short a length, may really be a small polaron, which this model doesn't describe.", "Each band within 0.12 eV of an edge is calculated out to 0.4 Å⁻¹ from it, and interpolated smoothly between the calculated directions. The conductivity mass is from the carriers' mean squared speed in those bands, by Boltzmann's weights. Their kT is set to two fifths of the phonons' energy, so that a parabolic band's current would be carried at that energy.", "For the coupling and the range of masses, a band is taken as a parabola in each direction, which understates α and the polaron's mass where it flattens further out. Where it doesn't reach the phonons' energy, the parabola is fitted where it comes nearest to that, and is rough. In the coupling, a split-off band counts by its Boltzmann factor at 300 K, or is left out if it's over 0.04 eV away and flat in some direction. A polaron's mass is the conductivity mass times the factor that Feynman's whole solution gives for the ellipsoid that best fits its band.", "With so narrow a calculated gap, ε∞ and a light band's mass can be far off, and the polarons' values with them."]}, "run_times": {"this_property": ["r²SCAN DFPT Γ-point phonons, permittivity and Born charges with their ground state (14 atoms, 5×5×5 k-mesh, further k-points of its own for the field's response): 45 s on 16 vCPUs (AMD EPYC).", "r²SCAN single point with band energies (14 atoms, 5×5×5 k-mesh, bands at 56 k-points): 22 s on 4 vCPUs (AMD EPYC).", "Together these used 13 vCPU-minutes."]}}